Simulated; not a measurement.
{"formula": "CsMgF3", "space_group": "Pm-3m", "property": "dielectric response", "method": {"name": "r²SCAN perturbation theory, at 0 K", "program": "dft", "known_error": "In our tests against measurements, in r²SCAN, electronic permittivities of main-group and closed-shell compounds were typically 4% too high (65 crystals), and static ones under 20 were 4% off (85, mostly measured at room temperature)."}, "notes": ["The indices and the reflectance, at normal incidence, hold well below the gap and above the vibrations, and the polarisability is by Clausius and Mossotti's relation.", "Tensors have x along a and y in the plane of a and b, and a Born tensor is that of the atom at its site's listed position, with a row for each direction of the field.", "The listed frequencies are harmonic, at Γ and transverse, with each degenerate set given once. Stability away from Γ wasn't calculated.", "The remaining notes are on the crystal's structure and ground state.", "A real form can lie above another if it is made at high pressure or temperature. DFT can also misrank two forms, as r²SCAN puts rutile above anatase, and hcp Co above bcc.", "The gap of a halide in r²SCAN is typically 25 to 35% too narrow, by our tests."], "caution": "The crystal's structure or ground state is in some doubt; see the notes after the results.", "structure": {"cell": {"a": 4.193}, "sites": [["Cs", "1a", 0, 0, 0], ["Mg", "1b", 0.5, 0.5, 0.5], ["F", "3c", 0, 0.5, 0.5]], "relaxed_in": "r²SCAN", "starting_structure": "a calculated one from the Materials Project"}, "values": {"static_permittivity": 7.08, "electronic_permittivity": 2.37, "ionic_permittivity": 4.71, "refractive_index": 1.54, "principal_refractive_indices": [1.541, 1.541, 1.541], "birefringence": 0.0, "reflectance_below_the_gap": 0.045, "electronic_polarisability_Å3_per_formula_unit": 5.53, "static_permittivity_tensor": [[7.08, 0, 0], [0, 7.08, 0], [0, 0, 7.08]], "electronic_permittivity_tensor": [[2.37, 0, 0], [0, 2.37, 0], [0, 0, 2.37]], "born_charges_e": [{"site": "Cs", "mean": 1.42}, {"site": "Mg", "mean": 2.17}, {"site": "F", "mean": -1.19, "tensor": [[-1.22, 0, 0], [0, -1.18, 0], [0, 0, -1.18]]}], "infrared_active_frequencies_cm-1": [158, 267, 303], "permittivity_that_each_adds": [0.99, 3.72, 0.0], "other_optical_frequencies_cm-1": [230], "highest_polar_longitudinal_frequency_cm-1": 436}, "ground_state": {"method": "r²SCAN", "program": "dft", "energy_above_hull_meV_per_atom": 48, "magnetic_order": "none"}, "notes_on_the_results": {"notes": ["Of the 4.71 that the ions add to the mean permittivity, 3.72 comes from the vibration at 267 cm⁻¹ (kinetic energy 69% Mg and 31% F) and 0.99 from that at 158 cm⁻¹ (44% F, 37% Cs and 19% Mg). The polar vibrations' mean frequency, weighted by what each adds and taken over inverse squares, is 226 cm⁻¹.", "The lowest optical vibration's kinetic energy is 44% F, 37% Cs and 19% Mg, and the highest one's 99% F.", "The structure's symmetry forbids piezoelectricity.", "The remaining notes are on the crystal's structure and ground state.", "Another structure of this formula, one from Alexandria in space group R-3m, lies 47 meV per atom below the crystal."]}, "run_times": {"this_property": ["r²SCAN DFPT Γ-point phonons, permittivity and Born charges with their ground state (5 atoms, 128 k-points, further k-points of its own for the field's response): 18 s on 4 vCPUs (AMD EPYC)."]}}